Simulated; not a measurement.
{"formula": "CrMnPtGa", "space_group": "F-43m", "property": "orbital make-up of the electronic states", "method": {"name": "r²SCAN, with Löwdin's projections of the states", "program": "our DFT code", "known_error": "In our tests on 61 crystals, our DFT code and VASP agreed within 0.05 eV on a centre and 1 point on a share nine times in ten, but another choice of orbitals often changes a share by 10 to 60% of itself, and typically moves a centre by 0.1 eV, or by 0.3 for an early metal's d and 0.7 for a metal's p."}, "notes": ["Our DFT code projects the states on free atoms' orbitals, made orthogonal by Löwdin's method, and our own script averages over energy, so counts and shares are approximate.", "A shell's centre is the mean energy of the middle 80% of its filled states, over all its element's atoms, and its marks are the means around their 10% and 90% points. Its count includes its share of the bonds, so a formally empty shell has one too.", "Energies are from the Fermi level, and states are counted down to −12 eV, or −17 for Cr 3d, Ga 4s and Ga 4p. A shell may have gaps between its marks, so its centre is a mean and needn't be a level. Weight in a distant band can pull a mark far out, and the centre too.", "Densities of states are of both spins, and are converged to about 5%, except beside narrow peaks and in dips. Those at the Fermi level are averaged over about 0.1 eV, so beside a steep edge they take in its tail.", "The rest of the states lies in shells that aren't named, such as most elements' outer s, or in no orbital, as between the atoms. Most metals' empty p shells aren't projected on, so their neighbours' counts and shares take in part of that weight.", "These states are calculated without spin–orbit coupling, which would split Pt 5d.", "The remaining notes are on the crystal's structure and ground state.", "r²SCAN puts the magnetic metals Cr, Fe and Co too low in energy beside many of their compounds, so one that has been made can seem unstable, most of all where that element is among its competing phases.", "r²SCAN can give a metal moments that are too large, or that the real one lacks, and can choose the wrong order."], "values": {"filled_shells": {"Cr 3d": {"electrons_per_atom": 5.1, "centre_eV": -2.37, "lower_mark_eV": -4.9, "upper_mark_eV": -0.7}, "Mn 3d": {"electrons_per_atom": 5.5, "centre_eV": -3.34, "lower_mark_eV": -5.2, "upper_mark_eV": -1.7}, "Pt 5d": {"electrons_per_atom": 9.0, "centre_eV": -4.24, "lower_mark_eV": -5.8, "upper_mark_eV": -2.1}, "Ga 4s": {"electrons_per_atom": 1.2, "centre_eV": -7.62, "lower_mark_eV": -9.7, "upper_mark_eV": -2.3}, "Ga 4p": {"electrons_per_atom": 2.7, "centre_eV": -4.04, "lower_mark_eV": -6.8, "upper_mark_eV": -0.9}}, "states_at_the_fermi_level_per_eV_per_atom": 0.74, "mean_states_per_eV_per_atom_in_ranges_from_the_fermi_level": {"−1.5 to 0 eV": 0.41, "−0.3 to 0 eV": 0.6, "0 to 0.3 eV": 0.56, "0 to 1.5 eV": 0.52}, "shares_at_the_fermi_level_percent": {"Cr 3d": 46, "Pt 5d": 16, "Ga 4p": 15, "Mn 3d": 10, "Ga 4s": 2, "the rest": 11}, "states_at_the_fermi_level_per_eV_per_atom_of_its_element": {"Cr 3d": 1.37, "Mn 3d": 0.3, "Pt 5d": 0.49, "Ga 4s": 0.047, "Ga 4p": 0.43}}, "structure": {"cell": {"a": 6.132}, "sites": [["Cr", "4a", 0, 0, 0], ["Mn", "4c", 0.25, 0.25, 0.25], ["Pt", "4b", 0.5, 0.5, 0.5], ["Ga", "4d", 0.75, 0.75, 0.75]], "relaxed_in": "r²SCAN", "starting_structure": "a calculated one from the Alexandria database"}, "ground_state": {"method": "r²SCAN", "program": "our DFT code", "energy_above_hull_meV_per_atom": 45, "magnetic_order": "ferrimagnetic"}, "notes_on_the_results": {"notes": ["Within 1.5 eV of the Fermi level the density of states, per eV and atom and averaged over about 0.1 eV, is highest (0.76) at −0.05 eV. It stays above half of that from −0.28 to +0.42 eV. Within 1.5 eV of the Fermi level it is lowest (0.29) at −0.60 eV."]}, "run_times": {"this_property": ["Our DFT code, r²SCAN single point with density of states (4 atoms, 10×10×10 k-mesh, 19×19×19 k-mesh for the density of states, spin-polarised): 52 s on 4 vCPUs (AMD EPYC)."]}}